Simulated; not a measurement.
{"film": "amorphous In–Ga–Zn oxide (In:Ga:Zn = 1:3:2)", "defect": "an oxygen vacancy", "method": "Plane-wave PAW DFT in VASP 6.6.1, with the potentials In_d, Ga_d_GW, Zn, O and H, at 450 eV, in a periodic amorphous cell of about 72 metal atoms, made self-consistent at the one k-point (¼, ¼, ¼). Each run begins with a rough one in PBEsol, which in a charged cell gives a BRMIX warning, as it starts from neutral atoms. Every run is a single point at a structure that r²SCAN relaxed in our DFT code, in a cell that a learned potential had quenched. A defect's structure is a minimum from a search about one site. It needn't be the lowest there, nor its charge the stable one. The cell has one defect for about 100 O, and a uniform background cancels any charge. Its O are matched to the perfect film's by the least movement, which also names any vacant site, and a distance from the defect is from the nearest of that site and its H. r²SCAN and LAK are meta-GGAs, and HSE06 is a screened hybrid. A hyperfine coupling, as ESR or ENDOR sees it, is between the cell's one unpaired electron and a nucleus, with the atoms at rest, scalar relativity and no spin–orbit coupling. It has an isotropic (Fermi contact) part and a dipolar one, and its principal values include both. The core's polarisation is included for O, and left out for the metals. The nuclear g-factors are 5.586 for ¹H, −0.758 for ¹⁷O, 1.231 for ¹¹⁵In, 1.344 for ⁶⁹Ga and 0.350 for ⁶⁷Zn, from PySCF's table. An atom's spin is that within its own sphere, so the atoms' spins add up to less than one, and H's small sphere holds only about 37% of a neutral H atom's. The spread is the share of the atoms over which the spin lies, by the participation ratio of their spins' sizes. The pattern's standard deviation is that in field of all the ESR lines together, resolved splittings included, from the couplings of all the cell's In, Ga and H, taken as those isotopes, over all directions, at a g of 2 and in a much greater field. It isn't one line's width, and where one nucleus gives most of it, ESR may see separate lines. In, Ga and Zn count as bonded to O within 2.65, 2.35 and 2.5 Å, and to H within 2.45, 2.2 and 2.25, and H to O within 1.3.", "film's_making": "The film is modelled by 8 cubic, periodic and stoichiometric cells of 168 atoms, with no surface and no hydrogen of their own. A learned potential cooled each from a melt, at 10 K/ps from 1,900 to 700 K, at no pressure. r²SCAN relaxed the cells to zero pressure, though a cube keeps a shear stress of about 1 GPa, and aged them: it put a vacancy (neutral, and +2) or a proton at each O, or a hydride beside each metal atom, relaxed, undid that and relaxed again, and kept any form that was over 0.04 eV lower with no O–O or metal–metal bond. A wider search can still find lower ones. A sputtered or ALD film isn't made so, and its structure may differ.", "known_errors": "Such a form is almost never the stable one, and many sites have none. Of about 2,100, 99% lay over the mean of the two neighbouring charges in HSE06, and a neutral H atom by 1.7 to 3.2 eV. In eight small radicals in r²SCAN, each element's largest principal values were on average within 3% of those of PySCF with all electrons. In another, whose spin lies in a p orbital of O, r²SCAN's isotropic part there was 50% too large, and HSE06's 4%. At a Zn with spin in its d shell, the core's term that is left out can exceed the isotropic coupling. In six defects' cells in r²SCAN, four k-points moved the largest isotropic coupling by at most 3%, though in three the gap closed, so a larger cell, which wasn't tried, might not hold the electron so. LAK's and HSE06's values are at r²SCAN's structure, and would differ at their own. No second code has repeated a film.", "lab_check": "Against the largest principal values at ten nuclei, of interstitial Zn in ZnSe, H in CaF₂, muonium in MgO and the radicals ZnH, GaO and InO, HSE06's median miss was 5%, with eight within 30%, which passes our bars of 15% and three quarters. r²SCAN's was 5%, and LAK's 6%. But the only Ga and In among them, in GaO and InO, were 46 and 68% too small in HSE06, 30 and 44% in r²SCAN, and 10 and 12% in LAK. We found no measured coupling of a vacancy, or in a film.", "series": "Hyperfine couplings: oxygen vacancies in amorphous In–Ga–Zn oxide (In:Ga:Zn = 1:3:2)", "cell": {"name": "cell 3, site 119", "atoms_with_no_defect": "In12 Ga36 Zn24 O96", "side_Å": 12.78, "film's_density_g/cm³": 5.48}, "charge": "+1", "metals_about_the_vacant_site_in_the_perfect_film": "InGaZn", "atoms_within_4_Å_of_the_defect_or_described_below,_by_their_numbers_in_this_cell,_xyz_in_Å": "the vacant site: 0.00 0.00 0.00; Zn 69: -0.17 -0.08 -1.65; Ga 46: 1.16 -1.28 0.72; O 107: -2.06 -0.23 -0.39; O 127: 1.39 1.35 -1.62; In 7: -1.85 1.57 0.82; O 150: 2.62 -1.11 -0.53; Ga 44: 2.82 0.80 -0.56; O 142: 1.25 -0.93 2.55; Ga 14: -2.27 -2.00 0.25; O 145: -0.36 3.02 0.64; O 132: -0.94 1.29 2.69; O 146: -1.56 -1.96 1.89; O 113: 0.97 -3.06 0.51; O 137: 2.82 1.13 1.23; Zn 66: -0.66 -0.74 3.13; O 134: -1.50 0.76 -2.83; O 162: 0.89 -1.00 -3.02; Zn 57: 0.65 3.17 -1.04; Ga 38: -3.06 0.64 -1.81; O 165: -2.72 2.34 -1.17; Zn 56: 2.43 -2.04 -2.29; O 136: -1.67 -3.49 -0.78; Zn 50: 1.91 0.93 3.33; Zn 52: 1.56 0.84 -3.57; In 0: 1.71 -2.65 3.93", "electrons": "one more than O²⁻, OH⁻, H⁻ and H₂ need", "spin's_spread": {"r²SCAN": 0.045, "LAK": 0.045, "HSE06": 0.039}, "atom_with_the_most_spin_in_its_sphere": {"r²SCAN": "Ga 46", "LAK": "Ga 46", "HSE06": "Ga 46"}, "nuclei,_which_are_any_H_and_the_atoms_with_the_most_spin_or_contact_density": [{"nucleus": "⁶⁹Ga of atom 46", "neighbours": "O at 1.80, 1.87 and 1.92 Å; nearest metal Ga at 2.95 Å", "from_the_defect_Å": 1.87, "in_the_perfect_film": "O at 1.84, 1.84, 1.89 and 1.95 Å; nearest metal Ga at 2.93 Å", "moved_from_there_Å": 0.28, "spin_in_s,_p_and_d": {"r²SCAN": "0.088 0.099 0.009", "LAK": "0.090 0.098 0.008", "HSE06": "0.092 0.102 0.011"}, "isotropic_coupling_MHz": {"r²SCAN": 1684, "LAK": 1737, "HSE06": 1736}, "principal_values_MHz": {"r²SCAN": [1618, 1621, 1813], "LAK": [1666, 1669, 1875], "HSE06": [1667, 1670, 1871]}}, {"nucleus": "⁶⁷Zn of atom 69", "neighbours": "O at 1.96, 1.96, 2.11 and 2.28 Å; nearest metal Zn at 2.74 Å", "from_the_defect_Å": 1.66, "in_the_perfect_film": "O at 1.88, 1.88 and 1.92 Å; nearest metal Zn at 2.88 Å", "moved_from_there_Å": 0.33, "spin_in_s,_p_and_d": {"r²SCAN": "0.031 0.026 0.009", "LAK": "0.031 0.026 0.008", "HSE06": "0.033 0.027 0.007"}, "isotropic_coupling_MHz": {"r²SCAN": 143, "LAK": 135, "HSE06": 146}, "principal_values_MHz": {"r²SCAN": [136, 139, 154], "LAK": [128, 131, 147], "HSE06": [139, 142, 157]}}, {"nucleus": "¹⁷O of atom 150", "neighbours_(and_how_many_O_each_metal_has)": "Ga at 1.92 Å (4 O), Ga at 1.92 Å (3 O), Zn at 2.00 Å (4 O), Zn at 2.03 Å (5 O)", "from_the_defect_Å": 2.89, "in_the_perfect_film": "Ga at 1.91 Å (4 O), Ga at 1.95 Å (4 O), Zn at 1.98 Å (4 O), Zn at 2.01 Å (5 O)", "moved_from_there_Å": 0.15, "spin_in_s,_p_and_d": {"r²SCAN": "0.005 0.049 0.000", "LAK": "0.005 0.050 0.000", "HSE06": "0.006 0.048 0.000"}, "isotropic_coupling_MHz": {"r²SCAN": -47.6, "LAK": -50.2, "HSE06": -51.0}, "principal_values_MHz": {"r²SCAN": [-37.4, -37.5, -67.8], "LAK": [-40.4, -40.5, -69.9], "HSE06": [-40.7, -41.0, -71.3]}}, {"nucleus": "¹⁷O of atom 107", "neighbours_(and_how_many_O_each_metal_has)": "Ga at 1.89 Å (4 O), Ga at 1.94 Å (4 O), In at 2.18 Å (5 O), Zn at 2.28 Å (4 O)", "from_the_defect_Å": 2.11, "in_the_perfect_film": "Ga at 1.84 Å (4 O), Ga at 1.88 Å (5 O), In at 2.15 Å (6 O)", "moved_from_there_Å": 0.69, "spin_in_s,_p_and_d": {"r²SCAN": "0.008 0.039 0.000", "LAK": "0.008 0.043 0.000", "HSE06": "0.008 0.036 0.000"}, "isotropic_coupling_MHz": {"r²SCAN": -74.4, "LAK": -74.7, "HSE06": -75.6}, "principal_values_MHz": {"r²SCAN": [-66.5, -66.8, -89.8], "LAK": [-66.6, -67.1, -90.3], "HSE06": [-67.8, -68.1, -90.9]}}, {"nucleus": "¹¹⁵In of atom 0", "neighbours": "O at 2.10, 2.12, 2.15, 2.17, 2.25 and 2.32 Å; nearest metal Ga at 2.91 Å", "from_the_defect_Å": 5.04, "in_the_perfect_film": "O at 2.09, 2.11, 2.16, 2.16, 2.24 and 2.32 Å; nearest metal Ga at 2.91 Å", "moved_from_there_Å": 0.08, "spin_in_s,_p_and_d": {"r²SCAN": "0.002 0.002 0.001", "LAK": "0.002 0.002 0.001", "HSE06": "0.002 0.002 0.001"}, "isotropic_coupling_MHz": {"r²SCAN": 72.8, "LAK": 60.2, "HSE06": 60.9}, "principal_values_MHz": {"r²SCAN": [70.4, 70.6, 77.5], "LAK": [57.7, 57.9, 65.1], "HSE06": [58.5, 58.6, 65.5]}}, {"nucleus": "¹¹⁵In of atom 7", "neighbours": "O at 2.08, 2.09, 2.10, 2.18 and 2.31 Å; nearest metal Ga at 3.04 Å", "from_the_defect_Å": 2.56, "in_the_perfect_film": "O at 2.10, 2.14, 2.15, 2.22, 2.24 and 2.40 Å; nearest metal Ga at 3.07 Å", "moved_from_there_Å": 0.34, "spin_in_s,_p_and_d": {"r²SCAN": "0.002 0.000 0.000", "LAK": "0.001 0.000 0.000", "HSE06": "0.002 0.001 0.000"}, "isotropic_coupling_MHz": {"r²SCAN": 64.9, "LAK": 44.4, "HSE06": 54.1}, "principal_values_MHz": {"r²SCAN": [63.6, 64.0, 67.2], "LAK": [43.4, 43.8, 46.1], "HSE06": [52.5, 53.0, 56.9]}}], "ESR_pattern's_standard_deviation_mT": {"whole": {"r²SCAN": 68.3, "LAK": 70.0, "HSE06": 70.1}, "without_the_nucleus_that_adds_most": {"r²SCAN": 11.2, "LAK": 8.9, "HSE06": 9.5}}, "run_times": ["r²SCAN single point with spin, and hyperfine couplings, in VASP (167 atoms): 1,528 s on 16 vCPUs (Intel Xeon).", "LAK single point with spin, and hyperfine couplings, in VASP (167 atoms): 2,679 s on 16 vCPUs (AMD EPYC).", "HSE06 single point with spin, and hyperfine couplings, in VASP (167 atoms): 2,286 s on 32 vCPUs (AMD EPYC)."]}